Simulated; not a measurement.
{"formula": "Sr2WO5", "space_group": "C2/c", "property": "quasiparticle band gap", "method": {"name": "G₀W₀ from r²SCAN, without phonons or spin–orbit coupling, but for the values that name the coupling", "program": "dft", "known_error": "In our tests on 47 oxides of early transition metals, G₀W₀ from r²SCAN was nearly always too wide: by 0.3 eV on average against ten band gaps, and by 1.2 against 37 edges of absorption. With Ti, V or Cr that is probably partly because our basis is incomplete."}, "notes": ["For the gap with spin–orbit coupling, each band edge is moved as the coupling moves it in r²SCAN.", "Excitons absorb light below this gap: by some tens of meV in a covalent semiconductor, by up to several tenths of an eV in an oxide, and by 1 to 4 eV where molecular ions or separate groups, such as NO₂⁻ or VO₄³⁻, hold them.", "The DFT code gives the quasiparticle levels, and our own scripts extrapolate them in plane waves and k-points and interpolate them onto a denser mesh of k-points.", "Coordinates of k are in the reciprocal axes of the conventional cell."], "caution": "The crystal's structure or ground state is in some doubt; see the notes after the results.", "values": {"band_gap_eV": 4.37, "gap_type": "indirect", "valence_top_at": "zone-boundary point k = (1, 0, 0)", "conduction_bottom_at": "Γ", "least_direct_gap_eV": 4.67, "least_direct_gap_at": "Γ", "numerical_error_eV": 0.07, "quasiparticle_weight_at_valence_top": 0.74, "quasiparticle_weight_at_conduction_bottom": 0.79, "gap_between_the_same_states_in_r²SCAN_eV": 2.86, "gap_between_the_same_states_with_bare_exchange_eV": 12.7, "band_gap_with_spin_orbit_eV": 4.32, "least_direct_gap_with_spin_orbit_eV": 4.62}, "measured": ["Measured on Sr2WO5 (Pna21): band gap 4.0 eV (powder, UV-vis diffuse reflectance)."], "structure": {"cell": {"a": 11.365, "b": 5.675, "c": 7.717, "beta": 109.68}, "sites": [["Sr", "8f", 0.172, 0.474, 0.3356], ["W", "4a", 0, 0, 0], ["O", "4e", 0, 0.0697, 0.25], ["O", "8f", 0.1267, 0.2361, 0.5881], ["O", "8f", 0.129, 0.2256, 0.0394]], "relaxed_in": "r²SCAN", "starting_structure": "a calculated one from the Alexandria database"}, "ground_state": {"method": "r²SCAN", "program": "dft", "energy_above_hull_meV_per_atom": 64, "band_gap_eV": 2.86, "band_gap_with_spin_orbit_eV": 2.81, "magnetic_order": "none"}, "notes_on_the_results": {"notes": ["On 32 k-points, with the screening and the empty bands cut off at 100 eV, G₀W₀'s gap is an unconverged 4.18 eV. Extrapolating the mesh, from 15 and 32 points, changes that by 0.00 eV. Extrapolating the basis, by runs with harder PAW files and cutoffs of up to 260 eV on a coarser mesh, and by a remainder that is fitted to higher cutoffs in small cells, changes it by +0.20 eV. The numerical error is about ±0.07 eV, mostly from the basis.", "The remaining notes are on the crystal's structure and ground state.", "The crystal lies 64 meV per atom above another structure of this formula, one from our own calculations in space group C2/m.", "Another structure of this formula, one from the Materials Project in space group Pnma, lies 51 meV per atom below the crystal."]}, "run_times": {"this_property": ["G₀W₀@r²SCAN quasiparticle energies with their ground state, 4 runs (16 atoms): from 11 s (4 k-points, 596 bands, 100 eV screening cutoff) to 41 s (4 k-points, 1,206 bands, 165 eV screening cutoff) on 4 vCPUs (AMD EPYC), summing to 1.8 min.", "G₀W₀@r²SCAN quasiparticle energies with their ground state, 2 runs (16 atoms): 33 s (32 k-points, 596 bands, 100 eV screening cutoff) and 47 s (4 k-points, 2,309 bands, 260 eV screening cutoff) on 16 vCPUs (AMD EPYC).", "r²SCAN single point with band energies (16 atoms, 45 k-points, bands at 11 k-points): 16 s on 4 vCPUs (AMD EPYC).", "r²SCAN+SOC single point with band energies (16 atoms, 45 k-points, with a search for the band edges over many further k-points): 15 s on 16 vCPUs (AMD EPYC).", "Together these used 33 vCPU-minutes."]}}